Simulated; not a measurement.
{"material": "amorphous Hf₀.₆La₀.₄O₁.₅₄N₀.₁₇ on GaN", "family": "amorphous insulators on GaN and silicon carbide", "design": {"channel": "GaN", "host": "Hf", "guest": "La", "share": 0.4, "nitrogen": 0.1}, "what": "one cell of amorphous Hf₀.₆La₀.₄O₁.₅₄N₀.₁₇", "formula": "Hf21La14N6O54", "method": "Quenched from the melt with the learned potential PET-MAD, which also gave the vibrations, and relaxed with its cell in r²SCAN (our DFT code). The gap with vibrations is from one snapshot, so its difference from the gap at rest is noisy. A gap is at Γ. It passes over one filled level for every 20 anions, and up to as many empty ones that are spread over fewer than ten atoms. The optical permittivity is from r²SCAN in VASP.", "check_against_measurements": {"summary": "Barriers for holes were compared with 18 photoemission values from three groups, mostly of simple oxides on GaN. A change of insulator within one group's values was 0.63 eV off, against 1.03 eV for predicting no change, but among the metal oxides alone it was hardly better than predicting no change. Barriers for electrons failed the same check (1.6 eV off, no better than no change), and oxynitrides, the interface's own dipole and the other properties are unchecked.", "properties": {"barrier for holes": {"bar": "missed, with an error in a change of 0.63 eV, where 0.5 was allowed and predicting no change gives 1.03", "least_change_taken_as_resolved": "0.65 eV"}}, "failed": {"barrier for electrons": "an error in a change of 1.63 eV, against a bar of 0.50 and 1.60 for predicting no change"}}, "known_limit": "Against 12 measured cases on GaN and SiC, ten of this method's conduction edges were within about 0.8 eV, as often high as low. MgO's was about 3 eV too low, and that of an oxide of Al and Ti 1.5 eV too high. So a change in the barrier for electrons between insulators was no better than predicting none.", "caveats": ["By our own rule, a cell is partly crystallised if its cations' strongest Bragg peak is over half a perfect crystal's. Glassy ones have 0.15 to 0.4 of it, and some lie between.", "The hybrid's gaps of these glasses can miss those of real films by about 2 eV either way. Silica's is 9.9 eV against a measured 8.9 (Afanas'ev and Stesmans, 2000), and MgO's barriers on GaN are 2.3 eV for holes and 0.1 for electrons, against a measured 1.2 and 2.8 (Supardan and colleagues, 2019)."], "quench_ps": 13.8, "partly_crystallised": false, "density_g_cm3": 8.112, "optical_permittivity_zz": 4.532, "gap_ev": {"r2scan": 3.67, "hse06": 4.559, "dielectric_dependent_pbe0": 5.064, "dielectric_dependent_pbe0_with_vibrations": 4.702}, "cations": {"Hf": {"anions_around": 5.952, "median_bond_angstrom": 2.099}, "La": {"anions_around": 7.429, "median_bond_angstrom": 2.544}}, "largest_force_left_ev_angstrom": 0.041, "structure_from_learned_potential": {"lattice_angstrom": [[11.048, 0.0, 0.0], [0.0, 11.048, 0.0], [0.0, 0.0, 11.048]], "sites_fractional": [["O", 0.6919, 0.574, 0.0095], ["O", 0.1925, 0.0552, 0.7774], ["O", 0.759, 0.0163, 0.9771], ["Hf", 0.878, 0.3387, 0.3503], ["Hf", 0.3941, 0.9053, 0.6046], ["O", 0.0621, 0.3754, 0.3602], ["La", 0.117, 0.1897, 0.9205], ["O", 0.2581, 0.6108, 0.1925], ["Hf", 0.7805, 0.6971, 0.8986], ["La", 0.703, 0.8603, 0.6174], ["Hf", 0.3126, 0.1612, 0.3823], ["Hf", 0.7098, 0.4822, 0.194], ["O", 0.6335, 0.3469, 0.0881], ["O", 0.8742, 0.794, 0.0289], ["Hf", 0.8907, 0.7182, 0.3522], ["La", 0.5002, 0.4069, 0.4115], ["La", 0.8155, 0.1847, 0.1049], ["O", 0.6393, 0.814, 0.8969], ["O", 0.3169, 0.2713, 0.7749], ["O", 0.9534, 0.093, 0.8225], ["N", 0.6928, 0.3583, 0.3382], ["La", 0.0196, 0.7507, 0.6772], ["Hf", 0.9986, 0.4508, 0.8136], ["O", 0.6343, 0.8571, 0.3818], ["O", 0.0299, 0.6625, 0.2491], ["Hf", 0.2965, 0.6396, 0.5981], ["O", 0.6505, 0.408, 0.6447], ["O", 0.1992, 0.2176, 0.1127], ["O", 0.4714, 0.7312, 0.6425], ["O", 0.9675, 0.5372, 0.6469], ["N", 1.0, 0.0555, 0.0663], ["Hf", 0.1709, 0.1663, 0.6367], ["Hf", 0.3003, 0.432, 0.8437], ["La", 0.4491, 0.2028, 0.0956], ["La", 0.4875, 0.1732, 0.6791], ["O", 0.2411, 0.8058, 0.6734], ["Hf", 0.0839, 0.416, 0.5346], ["O", 0.5331, 0.5457, 0.2463], ["O", 0.4055, 0.4959, 0.5929], ["La", 0.0927, 0.7097, 0.0438], ["La", 0.4476, 0.6079, 0.0564], ["Hf", 0.2685, 0.9086, 0.8575], ["Hf", 0.5498, 0.7076, 0.3542], ["O", 0.879, 0.1562, 0.3256], ["O", 0.2262, 0.2919, 0.5109], ["O", 0.1319, 0.4237, 0.9389], ["O", 0.3582, 0.414, 0.017], ["O", 0.8581, 0.8373, 0.778], ["O", 0.1281, 0.0895, 0.3442], ["N", 0.194, 0.8593, 0.1982], ["O", 0.4725, 0.5183, 0.8342], ["O", 0.4947, 0.7785, 0.1888], ["O", 0.7324, 0.6728, 0.2558], ["La", 0.6567, 0.3861, 0.8886], ["Hf", 0.5954, 0.996, 0.8827], ["O", 0.4797, 0.2053, 0.4627], ["O", 0.3205, 0.7735, 0.9813], ["La", 0.652, 0.0904, 0.3921], ["O", 0.5405, 0.9854, 0.5485], ["N", 0.0721, 0.3133, 0.7034], ["O", 0.5086, 0.9851, 0.0412], ["O", 0.0513, 0.8257, 0.4364], ["O", 0.2087, 0.561, 0.7427], ["O", 0.0286, 0.0869, 0.5672], ["O", 0.8621, 0.3459, 0.8632], ["O", 0.6238, 0.6003, 0.495], ["O", 0.267, 0.0148, 0.0077], ["O", 0.6771, 0.0656, 0.7277], ["O", 0.8469, 0.7165, 0.5352], ["O", 0.869, 0.8941, 0.2937], ["O", 0.6607, 0.0877, 0.194], ["O", 0.1654, 0.5836, 0.4871], ["O", 0.5535, 0.192, 0.8948], ["O", 0.0881, 0.8488, 0.8823], ["Hf", 0.927, 0.9513, 0.9278], ["Hf", 0.7977, 0.5243, 0.5601], ["O", 0.3604, 0.734, 0.4279], ["O", 0.3514, 0.3141, 0.2821], ["N", 0.4325, 0.9644, 0.7725], ["Hf", 0.3718, 0.9029, 0.1328], ["O", 0.304, 0.0595, 0.548], ["Hf", 0.553, 0.5701, 0.6761], ["Hf", 0.1873, 0.7298, 0.3254], ["La", 0.1814, 0.41, 0.1878], ["Hf", 0.9687, 0.0049, 0.4094], ["N", 0.3653, 0.0539, 0.244], ["O", 0.9551, 0.6191, 0.8785], ["O", 0.8767, 0.3948, 0.1708], ["O", 0.8899, 0.3529, 0.537], ["Hf", 0.1523, 0.0456, 0.17], ["O", 0.7251, 0.616, 0.7336], ["O", 0.8159, 0.0092, 0.5186], ["La", 0.8585, 0.1782, 0.6711], ["La", 0.7017, 0.8767, 0.1499], ["O", 0.8688, 0.5334, 0.3942]]}, "structure_after_r2scan": {"lattice_angstrom": [[11.032, -0.015, 0.06], [-0.015, 10.919, 0.037], [0.06, 0.037, 11.286]], "sites_fractional": [["O", 0.6893, 0.5749, 0.0089], ["O", 0.1996, 0.0564, 0.778], ["O", 0.76, 0.0211, 0.9765], ["Hf", 0.8777, 0.3425, 0.3504], ["Hf", 0.3942, 0.9073, 0.6136], ["O", 0.0624, 0.3758, 0.3611], ["La", 0.1236, 0.1892, 0.9205], ["O", 0.2575, 0.6078, 0.1901], ["Hf", 0.7787, 0.6974, 0.8967], ["La", 0.7031, 0.8604, 0.6225], ["Hf", 0.3117, 0.1589, 0.3835], ["Hf", 0.7076, 0.4812, 0.1913], ["O", 0.6373, 0.343, 0.0869], ["O", 0.8722, 0.7919, 0.0263], ["Hf", 0.8926, 0.7193, 0.3558], ["La", 0.4968, 0.4081, 0.4097], ["La", 0.8164, 0.1858, 0.1089], ["O", 0.6395, 0.8162, 0.9004], ["O", 0.3179, 0.2768, 0.7729], ["O", 0.9604, 0.0928, 0.8229], ["N", 0.6924, 0.3618, 0.3363], ["La", 0.0206, 0.7493, 0.6836], ["Hf", 0.9991, 0.4498, 0.8111], ["O", 0.6306, 0.859, 0.3774], ["O", 0.0298, 0.66, 0.2502], ["Hf", 0.2956, 0.6386, 0.5929], ["O", 0.6505, 0.4049, 0.6483], ["O", 0.2014, 0.2176, 0.1111], ["O", 0.4714, 0.7316, 0.6372], ["O", 0.9656, 0.5357, 0.648], ["N", 0.0001, 0.0543, 0.0661], ["Hf", 0.1702, 0.164, 0.637], ["Hf", 0.3019, 0.4366, 0.8418], ["La", 0.4487, 0.2061, 0.0974], ["La", 0.4898, 0.1769, 0.6778], ["O", 0.2401, 0.8047, 0.6697], ["Hf", 0.081, 0.4146, 0.5332], ["O", 0.5326, 0.5436, 0.2435], ["O", 0.4043, 0.4926, 0.5939], ["La", 0.0897, 0.7115, 0.0478], ["La", 0.4483, 0.6073, 0.0553], ["Hf", 0.2698, 0.9088, 0.8633], ["Hf", 0.5504, 0.7062, 0.3525], ["O", 0.8796, 0.1578, 0.328], ["O", 0.2221, 0.2896, 0.5101], ["O", 0.1314, 0.422, 0.9334], ["O", 0.3586, 0.416, 0.0135], ["O", 0.8579, 0.841, 0.7798], ["O", 0.1272, 0.0892, 0.3417], ["N", 0.1932, 0.8566, 0.1951], ["O", 0.4736, 0.521, 0.8312], ["O", 0.4971, 0.7792, 0.1885], ["O", 0.7353, 0.6706, 0.2583], ["La", 0.655, 0.3855, 0.8883], ["Hf", 0.5952, 0.0006, 0.8856], ["O", 0.4804, 0.2048, 0.4598], ["O", 0.3206, 0.7716, 0.9831], ["La", 0.654, 0.0875, 0.3924], ["O", 0.5427, 0.9847, 0.5531], ["N", 0.0684, 0.3103, 0.7006], ["O", 0.5072, 0.9894, 0.0412], ["O", 0.0519, 0.8249, 0.4303], ["O", 0.2073, 0.5603, 0.7378], ["O", 0.0314, 0.0798, 0.5676], ["O", 0.8605, 0.3464, 0.8603], ["O", 0.6236, 0.5986, 0.4942], ["O", 0.2664, 0.0147, 0.0083], ["O", 0.6769, 0.07, 0.7318], ["O", 0.8476, 0.7201, 0.5367], ["O", 0.8677, 0.8963, 0.2958], ["O", 0.6626, 0.0847, 0.1962], ["O", 0.1617, 0.5843, 0.4886], ["O", 0.5488, 0.1951, 0.8951], ["O", 0.0896, 0.8494, 0.8833], ["Hf", 0.9266, 0.9532, 0.9283], ["Hf", 0.7981, 0.5255, 0.5625], ["O", 0.3615, 0.7202, 0.4205], ["O", 0.3476, 0.3142, 0.2844], ["N", 0.435, 0.9637, 0.7759], ["Hf", 0.3731, 0.9034, 0.1334], ["O", 0.3064, 0.0601, 0.5489], ["Hf", 0.5514, 0.5681, 0.6729], ["Hf", 0.1877, 0.7269, 0.3228], ["La", 0.178, 0.4094, 0.1884], ["Hf", 0.9685, 0.0056, 0.4112], ["N", 0.3628, 0.0529, 0.2438], ["O", 0.9541, 0.6205, 0.8729], ["O", 0.8788, 0.3987, 0.1744], ["O", 0.8876, 0.3503, 0.5349], ["Hf", 0.1504, 0.0455, 0.1699], ["O", 0.7209, 0.62, 0.733], ["O", 0.8153, 0.0101, 0.5203], ["La", 0.8616, 0.1771, 0.6735], ["La", 0.7034, 0.8749, 0.15], ["O", 0.8736, 0.5351, 0.4026]]}, "run_times": ["r²SCAN and HSE06 on the channel's crystal in our DFT code (4 atoms): 11 s on 16 vCPUs (Intel Xeon).", "melt, quench and vibrations of the glass with PET-MAD, 6 runs (95 atoms): 2,082 to 2,188 s each on 4 vCPUs (AMD EPYC).", "r²SCAN relaxation of the glass in our DFT code, 6 runs (95 atoms): 188 to 1,425 s each on 16 vCPUs (AMD EPYC, Intel Xeon).", "levels of the glass in our DFT code, once with HSE06 and twice with dielectric-dependent PBE0, 6 runs (95 atoms): 432 to 1,003 s each on 16 vCPUs (AMD EPYC, Intel Xeon).", "melt and quench of the insulator on the channel with PET-MAD, 10 runs (277 atoms): 626 to 1,708 s each on 16 vCPUs (AMD EPYC, Intel Xeon).", "r²SCAN relaxation of the stack in our DFT code, 10 runs (367 atoms): 410 to 1,575 s each on 16 vCPUs (AMD EPYC, Intel Xeon)."]}